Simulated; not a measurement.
{"film": "amorphous In–Ga–Zn oxide (In:Ga:Zn = 2:3:1)", "defect": "one added H", "method": "Plane-wave PAW DFT in VASP 6.6.1, with the potentials In_d, Ga_d_GW, Zn, O and H, at 450 eV, in a periodic amorphous cell of about 72 metal atoms, made self-consistent at the one k-point (¼, ¼, ¼). Each run begins with a rough one in PBEsol, which in a charged cell gives a BRMIX warning, as it starts from neutral atoms. Every run is a single point at a structure that r²SCAN relaxed in our DFT code, in a cell that a learned potential had quenched. A defect's structure is a minimum from a search about one site. It needn't be the lowest there, nor its charge the stable one. The cell has one defect for about 100 O, and a uniform background cancels any charge. Its O are matched to the perfect film's by the least movement, which also names any vacant site, and a distance from the defect is from the nearest of that site and its H. r²SCAN and LAK are meta-GGAs, and HSE06 is a screened hybrid. A shift is a core electron's binding energy, as XPS sees it, less its element's mean in the perfect cell. An initial-state shift has no hole, and is that of the depth of r²SCAN's 1s level, for the metals too. A shift with the hole comes from the cost in total energy of taking an electron from one atom's O 1s, In 3d, Ga 2p or Zn 2p shell and out of the cell, while the valence electrons relax, without spin, and the atoms and the other core electrons are held. That cost less the 1s level's depth is set against its mean over eight O, or two atoms of that metal, drawn at random from the perfect cell, and the difference is added to the initial-state shift. A defect's cell is aligned with the perfect one on the levels of the half of the atoms that lie furthest from the defect. The atoms described are any hydroxyl's O, the nearest metal to any H on metal and, where electrons are trapped, the nearby metal or pair of metals whose spheres gain most s electrons in r²SCAN. Beside an H, those must also match the metals that hold the electrons in our DFT code. If that leaves no O or no metal, the most changed one is added, which is that within 4 Å whose 1s level the defect moves most, up or down. In, Ga and Zn count as bonded to O within 2.65, 2.35 and 2.5 Å, and to H within 2.45, 2.2 and 2.25, and H to O within 1.3.", "film's_making": "The film is modelled by 8 cubic, periodic and stoichiometric cells of 174 atoms, with no surface and no hydrogen of their own. A learned potential cooled each from a melt, at 10 K/ps from 1,900 to 700 K, at no pressure. r²SCAN relaxed the cells to zero pressure, though a cube keeps a shear stress of about 1 GPa, and aged them: it put a vacancy (neutral, and +2) or a proton at each O, or a hydride beside each metal atom, relaxed, undid that and relaxed again, and kept any form that was over 0.04 eV lower with no O–O or metal–metal bond. A wider search can still find lower ones. A sputtered or ALD film isn't made so, and its structure may differ.", "known_errors": "An initial-state shift can have the wrong sign beside a defect: in our first 450 or so defects, r²SCAN's hole added 0.4 to 1.0 eV at a hydroxyl, and took 0.3 to 1.0 eV from a metal with trapped electrons, 0.2 ± 0.1 from a hydride's metal and 0.1 ± 0.2 from an O beside a vacancy. Beside a charged defect that was alone, with no free carriers, the shifts would be roughly 0.2 eV higher for each positive charge and lower for each negative one, which can be 100% of them, and that isn't added. The few drawn atoms leave the zero of the shifts with a hole unsure by about 0.04 eV, or 8% of a shift of 0.5 eV. In five defects' cells, a cutoff of 600 eV or four k-points moved r²SCAN's shifts by at most 0.01 eV, or 2% of their mean size. Between gases, such shifts were within about 5% of those of PySCF with all electrons, though each metal had only two or three gases. No larger cell was tried, and no second code has repeated a film.", "lab_check": "Against hydroxyls' measured O 1s shifts in eight crystalline hydroxides and oxyhydroxides, r²SCAN's were 14% (0.16 eV) off on average, mostly too small, which passes our bar of 25%. LAK's and HSE06's were 12% off. In amorphous InGaZnO₄, ZnGa₂O₄ and ZnAl₂O₄, seven separations of O 1s from a metal's line, less the same in that metal's own oxide, were 92% (0.23 eV) off in r²SCAN, which misses that bar, though the sources themselves scatter by 0.1 to 0.3 eV. The shifts of metal–metal bonds in GaSe and InSe had the right sign and were 33% too small, but are too few for a test. No shift at a vacancy or a hydride was checked.", "series": "XPS shifts: added H atoms in amorphous In–Ga–Zn oxide (In:Ga:Zn = 2:3:1)", "cell": {"name": "cell 6, site 72, from a later search", "atoms_with_no_defect": "In24 Ga36 Zn12 O102", "side_Å": 13.13, "film's_density_g/cm³": 5.81}, "charge": "+1", "hydrogen_is": "a hydroxyl", "atoms_within_4_Å_of_the_defect_or_described_below,_by_their_numbers_in_this_cell,_xyz_in_Å": "H 174: 0.00 0.00 0.00; O 150: -0.34 0.67 0.62; Ga 46: 1.08 1.46 1.59; O 107: -1.73 0.48 -1.66; Ga 27: -1.16 2.02 -0.77; O 125: 0.98 0.21 -2.25; O 112: 2.32 -1.72 -0.32; O 79: 2.57 1.39 0.53; O 74: 0.48 2.83 -1.24; Ga 56: 2.20 -1.10 -2.07; Ga 47: -2.13 -0.36 2.41; In 14: 2.37 1.87 -1.72; O 166: -3.24 -0.83 1.02; O 72: 1.34 0.67 3.22; In 3: -3.38 -0.50 -1.05; In 22: -0.61 0.35 -3.51; O 144: -2.00 1.46 2.66; Ga 32: 3.66 -0.29 0.06; O 117: 0.43 3.13 1.89; O 115: -0.91 -1.45 3.30; O 83: -2.16 3.15 0.29; O 154: 3.59 0.15 -1.76", "about_this_form": ["The film doesn't go back once this defect is undone, so its changes include a lasting rearrangement."], "atoms": [{"line": "O 1s of atom 150", "is": "a hydroxyl's O", "neighbours_(and_how_many_O_each_metal_has)": "Ga at 1.89 Å (4 O), Ga at 2.11 Å (5 O); H at 0.971 Å", "from_the_defect_Å": 0.97, "in_the_perfect_film": "Ga at 1.85 Å (4 O), Ga at 1.88 Å (4 O), Ga at 2.00 Å (5 O)", "moved_from_there_Å": 0.22, "initial-state_shift_in_r²SCAN_eV": 1.02, "of_which_the_change_from_the_perfect_film_eV": 1.03, "shift_with_the_hole_eV": {"r²SCAN": 1.82, "LAK": 1.92, "HSE06": 1.82}}, {"line": "Ga 2p of atom 46", "is": "the most changed metal within 4 Å", "neighbours": "O at 1.82, 1.83, 1.83 and 1.89 Å; nearest metal Ga at 3.31 Å", "from_the_defect_Å": 2.41, "in_the_perfect_film": "O at 1.83, 1.84, 1.85 and 1.85 Å; nearest metal Ga at 3.14 Å", "moved_from_there_Å": 0.09, "initial-state_shift_in_r²SCAN_eV": 0.02, "of_which_the_change_from_the_perfect_film_eV": 0.23, "shift_with_the_hole_eV": {"r²SCAN": 0.09, "LAK": 0.06, "HSE06": 0.08}}], "other_atoms_within_4_Å": {"columns": "the atom (and its neighbours), its distance from the defect in Å, its initial-state shift in r²SCAN, and the change in that from the perfect film, in eV", "rows": ["O 107 (In2Ga) 2.44 -0.04 0.18", "Ga 27 (5 O) 2.46 -0.12 0.13", "O 125 (In2Ga) 2.46 -0.32 0.11", "O 112 (InGa2) 2.91 -0.44 0.17", "O 79 (In2Ga2) 2.97 -0.03 0.11", "O 74 (In2GaZn) 3.13 0.05 0.14", "Ga 56 (4 O) 3.21 -0.27 0.06", "Ga 47 (4 O) 3.24 0.27 0.16", "In 14 (6 O) 3.48 -0.17 0.08", "O 166 (In2Ga) 3.50 0.48 0.13", "O 72 (InGa2) 3.55 0.46 0.12", "In 3 (4 O) 3.57 0.34 0.16", "In 22 (6 O) 3.58 0.10 0.05", "O 144 (InGa2) 3.63 -0.28 -0.04", "Ga 32 (5 O) 3.67 -0.41 -0.01", "O 117 (InGa2) 3.68 -0.09 0.17", "O 115 (InGa2) 3.72 0.48 0.23", "O 83 (In2Ga) 3.83 -0.44 0.03", "O 154 (InGa2) 4.00 -0.43 0.13"]}, "initial-state_shifts_in_r²SCAN_of_the_cell's_101_O_other_than_a_hydroxyl's": {"mean_change_from_the_perfect_film_of_the_12_within_4_Å_eV": 0.12, "greatest_eV": {"here": 1.04, "at_the_same_sites_in_the_perfect_film": 1.09}, "number_over_+0.8_eV": {"here": 1, "at_the_same_sites_in_the_perfect_film": 1}}, "rough_addition_to_the_shifts_beside_the_defect_if_it_were_alone,_with_no_background_or_free_carriers,_as_a_point_charge_in_the_film's_calculated_static_permittivity_eV": 0.2, "mean_seconds_for_one_hole_on_16_vCPUs,_with_the_last_two_starting_from_r²SCAN's_orbitals": {"the start in PBEsol": 367, "r²SCAN": 586, "LAK": 718, "HSE06": 3775}, "run_times": ["r²SCAN ground state, with core levels and field gradients, in VASP, 2 runs (174 to 175 atoms): 623 to 869 s each on 16 vCPUs (AMD EPYC, Intel Xeon).", "single points with a core hole in r²SCAN, then LAK, then HSE06, in VASP, 2 runs (175 atoms): 5,445 to 5,451 s each on 16 vCPUs (AMD EPYC).", "LAK ground state, with core levels and field gradients, in VASP (175 atoms): 777 s on 16 vCPUs (AMD EPYC).", "HSE06 ground state, with core levels and field gradients, in VASP (175 atoms): 3,690 s on 16 vCPUs (AMD EPYC)."]}